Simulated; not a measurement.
{"formula": "YCdInS4", "space_group": "Imma", "property": "relaxed structure and formation energy", "method": {"name": "r²SCAN", "program": "dft", "known_error": "On compounds other than oxides and halides in our tests, it missed measured formation enthalpies by 0.06 eV per atom and volumes by 1.6% on average. Its competing phases and elements may have used any of our builds. Put on one zero, their energies agreed within 0.13 meV per atom in nine of ten, but about one magnetic run in fifty ended in another state."}, "notes": ["A learned potential took the relaxation's first steps, and DFT finished it. No distortion of lower symmetry was looked for, except any that an order of spins or orbitals brings, so the crystal may be unstable against one.", "The hull is built from a list of measured and predicted phases of these elements, in the same method. Most of those were relaxed by a learned potential and then loosely by DFT, which in a few left the potential's cell as it was.", "In our tests the cohesive energies of 22 transition metals missed by 0.4 eV per atom on average, and a compound carries its elements' errors in proportion.", "A label such as S1 counts that element's sites, in the structure's order.", "Our list of phases has no other structure of this formula, so none was compared.", "The gap in r²SCAN is typically 20 to 30% too narrow, by our tests."], "values": {"formation_energy_eV_per_atom": -1.353, "energy_above_hull_meV_per_atom": 31, "cohesive_energy_eV_per_atom": 4.13, "band_gap_eV": 1.63, "gap_is_direct": true, "least_direct_gap_eV": 1.63, "density_g_per_cm3": 4.32, "volume_Å3_per_atom": 24.43, "magnetic_order": "none", "dimensions_of_bonding": 3, "is_polar": false, "nearest_neighbours_Å": {"Cd–S": 2.53, "In–S": 2.65, "Y–S": 2.71}, "neighbours": {"Y": "6 S (4 at 2.71 and 2 at 2.75 Å) [YS₆ octahedron, angles 85 to 95°]", "Cd": "4 S (2 at 2.53 and 2 at 2.58 Å) [CdS₄ tetrahedron]", "In": "6 S (4 at 2.65 and 2 at 2.66 Å) [InS₆ octahedron, angles 85 to 95°]", "S1": "1 Cd at 2.58 Å, 2 In at 2.65 Å and 1 Y at 2.75 Å", "S2": "1 Cd at 2.53 Å, 1 In at 2.66 Å and 2 Y at 2.71 Å"}, "shortest_distances_of_other_pairs_Å": {"In–In": 3.91, "Y–In": 3.93, "Y–Y": 3.94}, "lowest_mixture_of_other_formulas": [{"formula": "CdIn2S4", "space_group": "Fd-3m", "share_of_atoms": 0.5, "formation_energy_eV_per_atom": -0.814, "structure_is_from": "the Materials Project"}, {"formula": "Y2CdS4", "space_group": "Fd-3m", "share_of_atoms": 0.5, "formation_energy_eV_per_atom": -1.954, "structure_is_from": "the Materials Project"}], "energy_above_that_mixture_meV_per_atom": 31}, "structure": {"cell": {"a": 7.812, "b": 7.873, "c": 11.12}, "sites": [["Y", "4a", 0, 0, 0], ["Cd", "4e", 0, 0.25, 0.6239], ["In", "4c", 0.25, 0.25, 0.25], ["S", "8h", 0, 0.0223, 0.2469], ["S", "8i", 0.2385, 0.25, 0.0109]], "relaxed_in": "r²SCAN", "before_relaxation": {"source": "a calculated one from the Alexandria database", "space_group": "Imma", "cell": {"a": 7.871, "b": 7.904, "c": 11.226}, "sites": [["Y", "4a", 0, 0, 0], ["Cd", "4e", 0, 0.25, 0.6237], ["In", "4c", 0.25, 0.25, 0.25], ["S", "8h", 0, 0.0222, 0.2457], ["S", "8i", 0.2377, 0.25, 0.0107]]}}, "notes_on_the_results": {"notes": ["Through its 6 S, Y shares edges with 2 Y and 4 In, and corners with 6 Cd. Through its 4 S, Cd shares corners with 6 Y and 6 In. Through its 6 S, In shares edges with 4 Y and 2 In, and corners with 6 Cd.", "The formation energy is relative to hcp Y (ferromagnetic in r²SCAN, unlike the real metal; the moments lower that metal by about 40 meV per Y atom), hcp Cd, tetragonal In and orthorhombic S₈.", "No moments survive from a start with parallel spins.", "The band gap is direct, at Γ."]}, "run_times": {"relaxation_and_ground_state": ["The learned potential PET-MAD, first guess at the structure, which DFT may not use (14 atoms): 10 s on 4 vCPUs (AMD EPYC).", "r²SCAN single point, 2 runs (14 atoms): 17 s (3×3×3 k-mesh, spin-polarised) and 21 s (5×5×5 k-mesh) on 4 vCPUs (Intel Xeon).", "r²SCAN relaxation (14 atoms, 3×3×3 k-mesh, 4 steps): 15 s on 4 vCPUs (Intel Xeon).", "r²SCAN single point with band energies (14 atoms, 3×3×3 k-mesh, bands at 45 k-points): 4 s on 16 vCPUs (AMD EPYC).", "r²SCAN single point with band energies, 3 runs (14 atoms, 3×3×3 k-mesh): from 13 s to 23 s (both of those: bands at 10 k-points) on 4 vCPUs (Intel Xeon), summing to 50 s.", "Together these used 8.6 vCPU-minutes."]}}